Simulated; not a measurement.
{"formula": "TlAgTeBr6", "space_group": "P312", "property": "effective masses", "method": {"name": "r²SCAN+rVV10 without spin–orbit coupling or phonons, as the bare bands' conductivity masses, averaged over each edge's carriers at 300 K", "program": "The DFT code and BoltzTraP2 26.3.1", "known_error": "Without spin–orbit coupling, masses in compounds of Tl, Pb, Bi, Po or At can be far off, and in our tests on two lead chalcogenides were about four times the measured ones or more."}, "notes": ["A carrier's mass is the harmonic mean over directions.", "The distance to the next band is the least at one k-point, among the states within 0.1 eV of the edge.", "Spin–orbit coupling on its heavy atoms can change the masses markedly.", "Coordinates of k are in the reciprocal axes of the conventional cell.", "The remaining notes are on the crystal's structure and ground state.", "r²SCAN+rVV10 puts Cu's and Ag's filled d levels too high, so such a compound's gap is typically 1 to 2 eV too narrow, and can close.", "With spin–orbit coupling a gap in r²SCAN+rVV10 is usually too narrow, so it needn't be nearer the real one than the gap without."], "values": {"electron_mass_mₑ": 0.89, "electron_masses_by_direction_mₑ": {"in the ab plane": 1.1, "along c": 0.66}, "electron_density_of_states_mass_mₑ": 4.1, "effective_density_of_conduction_states_at_300_K_per_cm3": 2.1e+20, "conduction_bottom_at": "near k = (0.14, 0.14, 0.35)", "distance_to_the_next_conduction_band_eV": 0.0, "hole_mass_mₑ": 1.5, "hole_masses_by_direction_mₑ": {"in the ab plane": 1.9, "along c": 1.1}, "hole_density_of_states_mass_mₑ": 2.4, "effective_density_of_valence_states_at_300_K_per_cm3": 9.3e+19, "valence_top_at": "near k = (0.67, −0.33, 0.17)", "distance_to_the_next_valence_band_eV": 0.3}, "structure": {"cell": {"a": 7.208, "c": 6.873}, "sites": [["Tl", "1a", 0, 0, 0], ["Ag", "1d", "1/3", "2/3", 0.5], ["Te", "1f", "2/3", "1/3", 0.5], ["Br", "6l", 0.3733, 0.0128, 0.7309]], "relaxed_in": "r²SCAN+rVV10", "starting_structure": "a calculated one from the Alexandria database"}, "ground_state": {"method": "r²SCAN+rVV10", "program": "dft", "energy_above_hull_meV_per_atom": 51, "magnetic_order": "none"}, "run_times": {"this_property": ["r²SCAN+rVV10 single point with band energies, 2 runs (9 atoms, 4×4×4 k-mesh): 16 s (bands at 2 k-points) and 20 s (bands at 34 k-points) on 4 vCPUs (Intel Xeon).", "r²SCAN+rVV10 single point with band energies, 5 runs (9 atoms, 4×4×4 k-mesh): from 8 s (bands at 63 k-points) to 42 s (bands at 320 k-points) on 16 vCPUs (Intel Xeon), summing to 2.0 min.", "BoltzTraP2, band interpolation and Boltzmann transport (9 atoms, 5 bands, 507 irreducible k-points): 26 s on 4 vCPUs (AMD EPYC).", "Together these used 37 vCPU-minutes."]}}